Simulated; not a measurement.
{"formula": "YNb2Ga4", "space_group": "I4/mmm", "property": "Bader charges", "method": {"name": "r²SCAN, with Bader's analysis of the density", "program": "our DFT code", "known_error": "In our tests on over 100 crystals, our DFT code's and VASP's mean charges of an element differed by 0.01 e in the median, and by about 0.3 e at most, in perchlorates, where our DFT code's match a calculation with all the electrons."}, "notes": ["A Bader charge is not an oxidation state: in a salt it's usually smaller, and in an alloy it also counts how the atoms share the space.", "Our own script averages the atoms' charges, and gives any maximum of the density on a bond between two like atoms of a non-metal or metalloid to those atoms.", "Electrons between the atoms, as in an electride, count as an atom's unless the density has a maximum there."], "values": {"mean_charges_e": {"Y": 1.61, "Nb": 0.58, "Ga": -0.69}, "mean_basin_volumes_Å3": {"Y": 15.6, "Nb": 17.0, "Ga": 19.0}}, "structure": {"cell": {"a": 6.722, "c": 5.562}, "sites": [["Y", "2a", 0, 0, 0], ["Nb", "4d", 0, 0.5, 0.25], ["Ga", "8h", 0.3053, 0.3053, 0]], "relaxed_in": "r²SCAN", "starting_structure": "a calculated one, made by putting other elements into a structure from the Materials Project or the Crystallography Open Database and relaxing it with the learned potential PET-OMat"}, "ground_state": {"method": "r²SCAN", "program": "our DFT code", "energy_above_hull_meV_per_atom": 26, "magnetic_order": "none"}, "run_times": {"this_property": ["Our DFT code, r²SCAN single point with Bader charges (7 atoms, 9×9×9 k-mesh): 15 s on 4 vCPUs (AMD EPYC)."]}}